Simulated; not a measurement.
{"formula": "Ba2YCu4O8", "space_group": "Cmmm", "property": "the elastic constants, and the bulk, shear and Young's moduli", "method": {"name": "small strains, starting from the crystal as relaxed in r²SCAN+D4", "program": "our DFT code", "run_in": "r²SCAN+D4", "as_run": ["Our DFT code strained the relaxed crystal, in r²SCAN+D4."], "by_quantity": ["bulk modulus: r²SCAN+D4, Hill's mean"], "in_general": "The cell is strained slightly along each independent direction, its atoms are relaxed, and the elastic constants are read from the stresses, in the ground state's own method and magnetic order. The moduli are Hill's means for a dense polycrystal at 0 K. They say how a perfect crystal gives at first, and nothing of when it yields or breaks. Our DFT code, VASP or ABINIT gives the forces and stresses, and our own scripts fit the constants to them. Outside our DFT code they also relax the atoms, and they correct VASP's stress for its cutoff.", "caveats": ["The ground state's runs didn't search the filling of the open d or f shell, so a state of lower energy, perhaps with a gap, may have been missed."]}, "notes": ["Our DFT code strained the relaxed crystal, in r²SCAN+D4."], "caution": "Some of these results are doubtful; see the notes after them.", "structure": {"cell": {"a": 3.849, "b": 26.991, "c": 3.844}, "sites": [["Ba", "4i", 0, 0.1353, 0], ["Y", "2a", 0, 0, 0], ["Cu", "4j", 0, 0.2872, 0.5], ["Cu", "4j", 0, 0.4388, 0.5], ["O", "4i", 0, 0.4472, 0], ["O", "4j", 0, 0.0526, 0.5], ["O", "4j", 0, 0.218, 0.5], ["O", "4j", 0, 0.3546, 0.5]], "relaxed_in": "r²SCAN+D4", "starting_structure": "a measured one from the Crystallography Open Database"}, "values": {"bulk_modulus_in_GPa": 122, "shear_modulus_in_GPa": 51, "Young's_modulus_in_GPa": 135}, "notes_on_the_results": {"notes": ["Elastic constants in GPa (atoms relaxed under strains of about 2%, x along a and y in the plane of a and b, averaged over magnetic domains): C₁₁ = 291, C₁₂ = 80.2, C₁₃ = 114, C₂₂ = 162, C₂₃ = 58.0, C₃₃ = 201, C₄₄ = 18.1, C₅₅ = 85.0, C₆₆ = 60.4.", "A polycrystal, by Hill's mean: bulk modulus 122 GPa, shear modulus 51.4 GPa, Young's modulus 135 GPa, Poisson's ratio 0.32. The crystal is so anisotropic that the mean is only a rough guide, since Reuss's and Voigt's bounds put the shear modulus between 43.4 and 59.5 GPa.", "A strain moves atoms by up to 0.10 Å, so a constant may depend on the strain's size.", "A scan of these strained cells with the program dftd4 found no sharp step in D4."]}, "run_times": {"this_calculation": ["Our DFT code, r²SCAN+D4 relaxation in a fixed cell for the elastic constants, 19 runs (30 atoms, 324 k-points, spin-polarised): from 4.0 min (5 steps) to 41 min (7 steps) on 16 vCPUs, summing to 3.8 h.", "Our DFT code, r²SCAN+D4 single point for the elastic constants (30 atoms, 324 k-points, spin-polarised): 2.4 min on 16 vCPUs (Intel Xeon).", "dftd4, D4 dispersion coefficients under strain (30 atoms): 1 s on 4 vCPUs (AMD EPYC).", "Together these used 62 vCPU-hours."]}}